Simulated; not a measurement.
{"formula": "Ba6Bi2NSe", "space_group": "P2_1/c", "property": "magnetic ordering temperature, exchange couplings and magnons", "method": {"name": "r²SCAN linear response, with a classical Monte Carlo", "program": "The DFT code and UppASD 6.0.2"}, "notes": ["The spins are turned slightly, with all the electrons free to relax, and the energy is mapped on E = −Σ J e·e over pairs of unit vectors, so a positive J favours parallel spins.", "The Curie–Weiss temperature is much rougher than an ordering temperature, and can have the wrong sign where couplings compete.", "A coupling's neighbours are the number of such pairs that an atom of its first site has, on average.", "An element's sites are numbered as they come in the structure.", "The values leave out spin–orbit coupling."], "caution": "Some of these results are doubtful; see the notes after them.", "structure": {"cell": {"a": 7.769, "b": 8.682, "c": 13.831, "beta": 124.01}, "sites": [["Ba", "4e", 0.1238, 0.2169, 0.4532], ["Ba", "4e", 0.2472, 0.6773, 0.4545], ["Ba", "4e", 0.3183, 0.0274, 0.2295], ["Bi", "4e", 0.2103, 0.0801, 0.7476], ["N", "2a", 0, 0, 0], ["Se", "2d", 0.5, 0, 0.5]], "relaxed_in": "r²SCAN+rVV10", "starting_structure": "a calculated one from the Alexandria database"}, "values": {"curie_temperature_K": 16, "mean_field_temperature_K": 18, "curie_weiss_temperature_K": 18, "model_keeps_the_order": true, "magnon_bandwidth_meV": 72, "spin_wave_stiffness_meV_Å2": 346, "exchange_stiffness_pJ_per_m": 0.32, "mean_spins_with_what_they_induce_μB": {"Ba1": 0.13, "Ba2": 0.12, "Ba3": 0.2}, "chief_couplings": [{"pair": "Ba1–Ba2", "distance_Å": 3.86, "neighbours": 1, "J_meV": 0.2}, {"pair": "Ba1–Ba2", "distance_Å": 4.11, "neighbours": 1, "J_meV": 0.12}, {"pair": "Ba2–Ba3", "distance_Å": 3.87, "neighbours": 1, "J_meV": 0.11}, {"pair": "Ba2–Ba3", "distance_Å": 3.95, "neighbours": 1, "J_meV": 0.31}, {"pair": "Ba2–Ba3", "distance_Å": 4.54, "neighbours": 1, "J_meV": 0.28}, {"pair": "Ba2–Ba3", "distance_Å": 5.4, "neighbours": 1, "J_meV": 0.27}, {"pair": "Ba1–Ba3", "distance_Å": 3.92, "neighbours": 1, "J_meV": 0.38}, {"pair": "Ba1–Ba3", "distance_Å": 3.97, "neighbours": 1, "J_meV": 0.31}, {"pair": "Ba1–Ba3", "distance_Å": 4.61, "neighbours": 1, "J_meV": 0.31}, {"pair": "Ba1–Ba3", "distance_Å": 5.46, "neighbours": 1, "J_meV": 0.23}, {"pair": "Ba3–Ba3", "distance_Å": 5.03, "neighbours": 2, "J_meV": 0.66}]}, "ground_state": {"method": "r²SCAN+rVV10", "program": "dft", "energy_above_hull_meV_per_atom": 102, "magnetic_order": "ferromagnetic", "kind_of_order_is_decided_in_this_method": false}, "notes_on_the_results": {"notes": ["No d or f shell in it has a moment of over 0.25 μB, so the model takes the atoms with the largest moments for its spins. Such moments needn't act as rigid spins, so its temperatures may be far off.", "In this calculation it is a metal.", "All of one atom's couplings add up to: Ba1 +4.17, Ba2 +3.77, Ba3 +5.82 meV. The model fades them out between 12 and 24 Å, and each sum is of the faded ones, though the chief couplings are given whole. Couplings that aren't listed change these sums markedly.", "In the model this order is stable against every small turn, so no spiral, canting or other order lies lower.", "Moments this small change their size as they turn, which the model leaves out, so the temperatures may be wrong by a factor of two or more.", "The magnons are from linear spin-wave theory without anisotropy. Their stiffness is the geometric mean of three principal values that run from 180 to 510 meV Å². The higher magnons would be broadened by the electrons' spin flips. The model holds these small moments at a fixed size, so its magnons may be far off.", "The response is on a k-mesh of 126 points, with a smearing of 0.1 eV.", "A metal's distant couplings converge slowly. In our test on 142 metals of up to 16 atoms, by the force theorem, a k-mesh 1.5 times as fine, with the couplings faded out by 36 Å, changed the mean-field temperature by a median 1%. It changed those stiffnesses and magnon speeds that we would give as values by a median 3%, and one in ten by over 14%, and it reversed the order's stability against small turns in 9 of the metals.", "The remaining notes are on the crystal's structure and ground state.", "The magnetic order is undecided, since the lowest states are too close to rank with confidence. DFT often gives a metal weak moments that the real one lacks, so this one's may not be real."]}, "run_times": {"this_property": ["r²SCAN single point (20 atoms, 24 k-points, spin-polarised, light settings): 15 s on 16 vCPUs (Intel Xeon).", "r²SCAN single point with exchange couplings (20 atoms, 126 k-points, spin-polarised): 28 min on 60 vCPUs (Intel Xeon).", "UppASD, classical Heisenberg Monte Carlo temperature scan with the model's ground state and spin waves (12 spins and 5,338 couplings per cell, supercells of some thousands of spins): 5.6 min on 2 vCPUs (AMD EPYC).", "Together these used 28 vCPU-hours."]}}